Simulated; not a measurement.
{"formula": "Rb2Ag4S3", "space_group": "C2/m", "property": "elastic stiffness", "method": {"name": "r²SCAN, from the stresses under strains of about 1% with the atoms relaxed, at 0 K", "program": "dft", "known_error": "In our tests of r²SCAN on semiconductors and insulators without moments, the bulk modulus was typically 6% from the measured one (167 crystals), and the shear modulus 4%, mostly too high (57). The strained cells have tetrahedra with Blöchl's correction."}, "notes": ["The constants are the independent ones, in Voigt's notation, with x along a and y in the plane of a and b.", "The first three moduli are a polycrystal's, as Hill's means of Reuss's and Voigt's bounds, and they give the sound speeds and the Debye temperature. The hydrostatic bulk modulus is a single crystal's, in the limit of zero pressure. The minimum conductivity is Cahill's estimate of what vibrations alone would carry in the same solid fully disordered, at high temperature, and isn't the crystal's.", "An elastically stable crystal can still have unstable vibrations.", "The remaining notes are on the crystal's structure and ground state.", "r²SCAN puts Cu's and Ag's filled d levels too high, so such a compound's gap is typically 0.6 to 1.1 eV too narrow, and can close."], "structure": {"cell": {"a": 18.093, "b": 4.3, "c": 11.851, "beta": 108.39}, "sites": [["Rb", "4i", 0.1688, 0, 0.3407], ["Rb", "4i", 0.3113, 0, 0.1581], ["Ag", "4i", 0.0841, 0, 0.5833], ["Ag", "4i", 0.0873, 0, 0.0079], ["Ag", "4i", 0.4813, 0, 0.8688], ["Ag", "4i", 0.4882, 0, 0.6258], ["S", "4i", 0.0324, 0, 0.7742], ["S", "4i", 0.347, 0, 0.8929], ["S", "4i", 0.3614, 0, 0.4596]], "relaxed_in": "r²SCAN", "starting_structure": "a calculated one from the Materials Project"}, "values": {"bulk_modulus_GPa": 36.3, "shear_modulus_GPa": 13.6, "young_modulus_GPa": 36.3, "poisson_ratio": 0.33, "elastically_stable": true, "elastic_constants_GPa": {"C11": 50.3, "C12": 26.7, "C13": 25.4, "C22": 70.1, "C23": 23.3, "C33": 57.9, "C44": 13.1, "C55": 14.4, "C66": 9.1, "C15": -0.6, "C25": 1.2, "C35": -0.8, "C46": -1.4}, "density_g_per_cm3": 5.3, "hydrostatic_bulk_modulus_GPa": 36.1, "bulk_modulus_bounds_GPa": [36.1, 36.6], "shear_modulus_bounds_GPa": [13.1, 14.2], "universal_anisotropy_index": 0.44, "bulk_over_shear_modulus": 2.66, "young_moduli_along_x_y_z_GPa": [34.7, 53.6, 43.3], "linear_compressibilities_along_x_y_z_per_TPa": [11.5, 6.7, 9.53], "longitudinal_sound_speed_km_per_s": 3.2, "transverse_sound_speed_km_per_s": 1.6, "mean_sound_speed_km_per_s": 1.8, "debye_temperature_K": 185, "minimum_lattice_thermal_conductivity_W_per_m_K": 0.43}, "ground_state": {"method": "r²SCAN", "program": "dft", "energy_above_hull_meV_per_atom": 1, "magnetic_order": "none"}, "run_times": {"this_property": ["r²SCAN relaxation in a fixed cell for the elastic constants, 9 runs (18 atoms, 980 k-points): from 75 s (4 steps) to 4.8 min (7 steps) on 16 vCPUs (AMD EPYC), summing to 22 min.", "r²SCAN single point for the elastic constants (18 atoms, 980 k-points): 59 s on 16 vCPUs (AMD EPYC).", "Together these used 6.1 vCPU-hours."]}}